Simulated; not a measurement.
{"formula": "K3LiP2O7", "space_group": "C222_1", "property": "electronic permittivity and Born charges", "method": {"name": "HSE06 perturbation theory, with the ions held, on the structure from r²SCAN", "program": "dft", "known_error": "In our tests of HSE06 on 19 crystals without moments, the electronic permittivity was typically 2% from the measured one, and at worst 35% too low."}, "notes": ["The indices and the reflectance, at normal incidence, hold well below the gap and above the vibrations, and the polarisability is by Clausius and Mossotti's relation. A single permittivity is a mean over directions, and the single index and the reflectance follow from the mean electronic permittivity. The principal indices are listed lowest first, and the birefringence is their spread.", "Tensors have x along a and y in the plane of a and b, and a Born tensor is that of the atom at its site's listed position, with a row for each direction of the field. An element's sites are numbered in the structure's order.", "The structure's stability wasn't tested in HSE06.", "The remaining notes are on the crystal's structure and ground state.", "The gap in r²SCAN is typically 20 to 30% too narrow, by our tests."], "values": {"electronic_permittivity": 2.28, "refractive_index": 1.51, "principal_refractive_indices": [1.504, 1.515, 1.515], "birefringence": 0.011, "reflectance_below_the_gap": 0.041, "electronic_polarisability_Å3_per_formula_unit": 13.4, "electronic_permittivity_tensor": [[2.3, 0, 0], [0, 2.26, 0], [0, 0, 2.29]], "born_charges_e": [{"site": "K1", "mean": 1.23, "tensor": [[1.2, 0, 0], [0, 1.21, -0.07], [0, -0.02, 1.26]]}, {"site": "K2", "mean": 1.17, "tensor": [[1.21, 0.01, 0.03], [0.03, 1.13, 0], [0.05, 0.03, 1.17]]}, {"site": "Li", "mean": 1.06, "tensor": [[1.02, 0, 0.2], [0, 1.22, 0], [0.01, 0, 0.93]]}, {"site": "P", "mean": 3.18, "tensor": [[3.21, -0.05, 0.13], [0.17, 2.95, 0.14], [0.17, -0.13, 3.37]]}, {"site": "O1", "mean": -1.75, "tensor": [[-1.54, 0, 1.02], [0, -1.18, 0], [1.08, 0, -2.54]]}, {"site": "O2", "mean": -1.54, "tensor": [[-1.54, -0.05, 0.4], [-0.02, -1.17, 0.11], [0.48, 0.11, -1.9]]}, {"site": "O3", "mean": -1.57, "tensor": [[-1.92, -0.47, -0.01], [-0.47, -1.58, 0], [0.11, 0.06, -1.19]]}, {"site": "O4", "mean": -1.52, "tensor": [[-1.3, 0.2, 0.04], [0.11, -1.96, -0.23], [-0.02, -0.12, -1.28]]}]}, "structure": {"cell": {"a": 6.051, "b": 9.304, "c": 13.319}, "sites": [["K", "4a", 0.1345, 0, 0], ["K", "8c", 0.1201, 0.3437, 0.1234], ["Li", "4b", 0, 0.9892, 0.25], ["P", "8c", 0.134, 0.3078, 0.8447], ["O", "4b", 0, 0.6223, 0.25], ["O", "8c", 0.0192, 0.3235, 0.5659], ["O", "8c", 0.1577, 0.1001, 0.3523], ["O", "8c", 0.1865, 0.1521, 0.8187]], "relaxed_in": "r²SCAN", "starting_structure": "a calculated one from the Materials Project"}, "ground_state": {"method": "r²SCAN", "program": "dft", "energy_above_hull_meV_per_atom": 0, "magnetic_order": "none"}, "run_times": {"this_property": ["HSE06 single point (26 atoms, 8 k-points): 17 s on 16 vCPUs (Intel Xeon).", "HSE06 DFPT permittivity and Born charges with their ground state (26 atoms, 8 k-points, further k-points of its own for the field's response): 62 s on 16 vCPUs (Intel Xeon).", "Together these used 21 vCPU-minutes."]}}